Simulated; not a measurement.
{"formula": "AgAlTe2", "space_group": "I-42d", "property": "spin–orbit splittings at the band edges", "method": {"name": "r²SCAN with spin–orbit coupling", "program": "dft", "known_error": "In our tests on 11 semiconductors with no atom heavier than tellurium, r²SCAN's split-off energies were typically 5% under the measured ones (in Carrier and Wei, arXiv:cond-mat/0403409), while its gaps are usually too narrow, and its spin splittings have had only one test against measurement (Sakano et al., arXiv:1205.3005)."}, "notes": ["The bands, and so the gap, were made self-consistent with spin–orbit coupling, with no atom moved.", "Coordinates of k are in the reciprocal axes of the conventional cell.", "The remaining notes are on the crystal's structure and ground state.", "r²SCAN+rVV10 puts Cu's and Ag's filled d levels too high, so such a compound's gap is typically 0.6 to 1.1 eV too narrow, and can close.", "With spin–orbit coupling a gap in r²SCAN+rVV10 is usually too narrow, so it needn't be nearer the real one than the gap without."], "structure": {"cell": {"a": 6.346, "c": 12.017}, "sites": [["Ag", "4a", 0, 0, 0], ["Al", "4b", 0, 0, 0.5], ["Te", "8d", 0.2708, 0.25, 0.125]], "relaxed_in": "r²SCAN+rVV10", "starting_structure": "a measured one from the Crystallography Open Database"}, "values": {"r²SCAN_gap_without_the_coupling_eV": 1.75, "r²SCAN_gap_with_the_coupling_eV": 1.59, "valence_top_at": "near k = (0.02, 0, 0)", "conduction_bottom_at": "Γ", "valence_split_off_energy_eV": 0.64, "valence_spin_splitting_meV": 18, "valence_spin_splitting_coefficient_α_eV_Å": 0.42, "conduction_spin_splitting_meV": 0, "conduction_spin_splitting_coefficient_α_eV_Å": 0.06}, "measured": ["The measured band gap is 2.27 eV, at room temperature, taken here to be of the form with space group I-42d (quoted by Uruno, thesis, 2017).", "A measured gap includes the effects of vibrations and of spin–orbit coupling, which usually narrow it, and an optical one is lower again by the exciton's binding. Where the gap is indirect, a value that isn't said to be direct or indirect may be the lowest direct gap.", "Measured: band gap 2.27 eV (chalcopyrite, direct).", "Measured: band gap 2.27 eV (chalcopyrite, 300 K)."], "ground_state": {"method": "r²SCAN+rVV10", "program": "dft", "energy_above_hull_meV_per_atom": 0, "magnetic_order": "none"}, "notes_on_the_results": {"notes": ["Without the coupling, the valence edge at Γ has three levels within 194 meV. With it, the second pair of levels there lies 137 meV lower than the first, and the third 723 meV lower. That fits one threefold level which the crystal field has split, with a split-off energy of 637 meV, though the levels' orbitals weren't examined.", "Without the coupling, the conduction edge isn't a threefold level that lies clear of the other bands, so it gets no split-off energy.", "Spins at the valence edge: the band's two branches lie 18 meV apart. The edge lies 0.021 Å⁻¹ from Γ, where time reversal makes them meet, and 4.6 meV higher than the band there. Near Γ they part by 2αk, with a linear coefficient α of 0.42 eV Å across [0 0 1] and next to nothing along it. The spins turn the opposite way to k as k goes round the point, in Dresselhaus's pattern. Their component along any one axis makes up at most 50% of their squared length, with each direction of k weighted by its splitting squared.", "Spins at the conduction edge: the band's two branches lie within 1 meV of each other. Near Γ they part by 2αk, with a linear coefficient α of 0.06 eV Å across [0 0 1] and next to nothing along it. The spins turn the opposite way to k as k goes round the point, in Dresselhaus's pattern. Their component along any one axis makes up at most 50% of their squared length, with each direction of k weighted by its splitting squared."]}, "run_times": {"this_property": ["r²SCAN single point, 2 runs (8 atoms): 8 s (36 k-points) and 14 s (147 k-points) on 4 vCPUs (Intel Xeon).", "r²SCAN single point with band energies, 2 runs (8 atoms, 36 k-points): 11 s (bands at 3 k-points) and 27 s (bands at 49 k-points) on 4 vCPUs (Intel Xeon).", "r²SCAN+SOC single point with band energies (8 atoms, 36 k-points, with a search for the band edges): 95 s on 16 vCPUs (Intel Xeon).", "Together these used 29 vCPU-minutes."]}}